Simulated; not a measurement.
{"formula": "AlC4N2H4Br3", "space_group": "C2/c", "property": "infrared spectrum", "method": {"name": "r²SCAN+rVV10, from the harmonic vibrations at Γ and the Born charges, with the response to a field in r²SCAN", "program": "dft", "known_error": "In our tests of r²SCAN on 200 measured infrared and Raman lines of 41 crystals, half of the frequencies were within 1.6% and nine in ten within 7%, soft ones worst, but no intensity was compared with a measurement."}, "notes": ["By symmetry, the optical modes are 20Ag + 22Bg, seen in Raman spectra alone; and 19Au + 20Bu, seen in infrared spectra alone.", "Only a few kinds of bond are examined in naming a mode's motion, so it may also stretch others.", "The lines are at their harmonic, transverse frequencies. Stability away from Γ wasn't calculated. Intensities are areas, averaged over directions and for a mole of the formula as it's written. A relative one has the largest as 100, and is null where symmetry forbids the line. Brackets give the direction of the field that is absorbed. Only the main shares of the kinetic energy are given.", "Harmonic stretches of bonds to H lie several per cent above the real ones.", "The remaining notes are on the crystal's structure and ground state.", "The gap in r²SCAN+rVV10 is typically 20 to 30% too narrow, by our tests."], "caution": "Some of these results are doubtful; see the notes after them.", "structure": {"cell": {"a": 11.09, "b": 6.696, "c": 11.673, "beta": 103.91}, "sites": [["Al", "4e", 0, 0.2142, 0.25], ["C", "8f", 0.1691, 0.0998, 0.4857], ["C", "8f", 0.2361, 0.384, 0.4131], ["N", "8f", 0.1548, 0.2331, 0.3981], ["H", "8f", 0.1051, 0.0245, 0.9746], ["H", "8f", 0.2258, 0.4943, 0.3438], ["Br", "4e", 0, 0.8666, 0.25], ["Br", "8f", 0.1141, 0.3655, 0.1291]], "relaxed_in": "r²SCAN+rVV10", "starting_structure": "a measured one from the Crystallography Open Database"}, "values": {"infrared_active_lines": 39, "strongest_line_cm-1": 294, "its_intensity_km_per_mol": 268, "total_intensity_km_per_mol": 1875, "highest_polar_longitudinal_frequency_cm-1": 3208, "lines": [{"frequency_cm-1": 37, "symmetry": "Bg", "relative_intensity": null, "raman_active": true, "kinetic_energy": "Br 91%"}, {"frequency_cm-1": 49, "symmetry": "Bu (⊥ b)", "relative_intensity": 0, "raman_active": false, "kinetic_energy": "Br 98%"}, {"frequency_cm-1": 50, "symmetry": "Au (∥ b)", "relative_intensity": 0, "raman_active": false, "kinetic_energy": "Br 75%, C 16%"}, {"frequency_cm-1": 52, "symmetry": "Ag", "relative_intensity": null, "raman_active": true, "kinetic_energy": "Br 88%"}, {"frequency_cm-1": 54, "symmetry": "Bg", "relative_intensity": null, "raman_active": true, "kinetic_energy": "Br 95%"}, {"frequency_cm-1": 68, "symmetry": "Bu (⊥ b)", "relative_intensity": 1, "raman_active": false, "kinetic_energy": "Br 73%, C 17%"}, {"frequency_cm-1": 76, "symmetry": "Ag", "relative_intensity": null, "raman_active": true, "kinetic_energy": "Br 89%"}, {"frequency_cm-1": 77, "symmetry": "Bg", "relative_intensity": null, "raman_active": true, "kinetic_energy": "Br 73%, C 20%"}, {"frequency_cm-1": 78, "symmetry": "Ag", "relative_intensity": null, "raman_active": true, "kinetic_energy": "C 43%, Br 41%", "motion": "turns C₄H₄N₂ groups"}, {"frequency_cm-1": 83, "symmetry": "Bu (⊥ b)", "relative_intensity": 3, "raman_active": false, "kinetic_energy": "Br 83%"}, {"frequency_cm-1": 89, "symmetry": "Au (∥ b)", "relative_intensity": 4, "raman_active": false, "kinetic_energy": "Br 76%"}, {"frequency_cm-1": 91, "symmetry": "Bg", "relative_intensity": null, "raman_active": true, "kinetic_energy": "Br 59%, C 24%"}, {"frequency_cm-1": 102, "symmetry": "Bg", "relative_intensity": null, "raman_active": true, "kinetic_energy": "Br 98%"}, {"frequency_cm-1": 127, "symmetry": "Bg", "relative_intensity": null, "raman_active": true, "kinetic_energy": "Br 54%, C 35%"}, {"frequency_cm-1": 133, "symmetry": "Ag", "relative_intensity": null, "raman_active": true, "kinetic_energy": "Br 53%, C 34%"}, {"frequency_cm-1": 148, "symmetry": "Au (∥ b)", "relative_intensity": 0, "raman_active": false, "kinetic_energy": "C 43%, Br 37%, N 15%", "motion": "shifts C₄H₄N₂ groups"}, {"frequency_cm-1": 149, "symmetry": "Bu (⊥ b)", "relative_intensity": 7, "raman_active": false, "kinetic_energy": "C 43%, Br 32%, N 17%", "motion": "shifts C₄H₄N₂ groups"}, {"frequency_cm-1": 170, "symmetry": "Bu (⊥ b)", "relative_intensity": 19, "raman_active": false, "kinetic_energy": "C 35%, Br 33%, N 18%", "motion": "shifts C₄H₄N₂ groups"}, {"frequency_cm-1": 174, "symmetry": "Au (∥ b)", "relative_intensity": 2, "raman_active": false, "kinetic_energy": "Br 40%, C 37%, N 19%", "motion": "shifts C₄H₄N₂ groups"}, {"frequency_cm-1": 176, "symmetry": "Au (∥ b)", "relative_intensity": 0, "raman_active": false, "kinetic_energy": "Br 55%, C 30%"}, {"frequency_cm-1": 186, "symmetry": "Bu (⊥ b)", "relative_intensity": 19, "raman_active": false, "kinetic_energy": "C 36%, Br 29%, Al 16%"}, {"frequency_cm-1": 194, "symmetry": "Ag", "relative_intensity": null, "raman_active": true, "kinetic_energy": "Br 99%"}, {"frequency_cm-1": 233, "symmetry": "Au (∥ b)", "relative_intensity": 0, "raman_active": false, "kinetic_energy": "C 40%, Br 35%, N 21%", "motion": "shifts C₄H₄N₂ groups"}, {"frequency_cm-1": 256, "symmetry": "Bg", "relative_intensity": null, "raman_active": true, "kinetic_energy": "N 46%, C 32%", "motion": "turns C₄H₄N₂ groups"}, {"frequency_cm-1": 258, "symmetry": "Ag", "relative_intensity": null, "raman_active": true, "kinetic_energy": "N 49%, C 29%", "motion": "turns C₄H₄N₂ groups"}, {"frequency_cm-1": 265, "symmetry": "Ag", "relative_intensity": null, "raman_active": true, "kinetic_energy": "C 45%, N 33%", "motion": "turns C₄H₄N₂ groups"}, {"frequency_cm-1": 272, "symmetry": "Bg", "relative_intensity": null, "raman_active": true, "kinetic_energy": "C 39%, N 28%", "motion": "turns C₄H₄N₂ groups"}, {"frequency_cm-1": 280, "symmetry": "Bg", "relative_intensity": null, "raman_active": true, "kinetic_energy": "Al 78%"}, {"frequency_cm-1": 294, "symmetry": "Bu (⊥ b)", "relative_intensity": 100, "raman_active": false, "kinetic_energy": "Al 63%, C 23%", "motion": "stretches Al–N"}, {"frequency_cm-1": 364, "symmetry": "Bu (⊥ b)", "relative_intensity": 0, "raman_active": false, "kinetic_energy": "C 65%, H 35%", "motion": "bends C₄H₄N₂ groups"}, {"frequency_cm-1": 365, "symmetry": "Au (∥ b)", "relative_intensity": 0, "raman_active": false, "kinetic_energy": "C 65%, H 35%", "motion": "bends C₄H₄N₂ groups"}, {"frequency_cm-1": 402, "symmetry": "Au (∥ b)", "relative_intensity": 84, "raman_active": false, "kinetic_energy": "Al 83%"}, {"frequency_cm-1": 407, "symmetry": "Bu (⊥ b)", "relative_intensity": 93, "raman_active": false, "kinetic_energy": "Al 83%"}, {"frequency_cm-1": 414, "symmetry": "Ag", "relative_intensity": null, "raman_active": true, "kinetic_energy": "Al 81%"}, {"frequency_cm-1": 431, "symmetry": "Bg", "relative_intensity": null, "raman_active": true, "kinetic_energy": "Al 84%"}, {"frequency_cm-1": 504, "symmetry": "Au (∥ b)", "relative_intensity": 23, "raman_active": false, "kinetic_energy": "N 70%, C 15%", "motion": "bends C₄H₄N₂ groups"}, {"frequency_cm-1": 504, "symmetry": "Bu (⊥ b)", "relative_intensity": 44, "raman_active": false, "kinetic_energy": "N 70%", "motion": "bends C₄H₄N₂ groups"}, {"frequency_cm-1": 669, "symmetry": "Ag", "relative_intensity": null, "raman_active": true, "kinetic_energy": "N 60%, C 35%", "motion": "bends C₄H₄N₂ groups"}, {"frequency_cm-1": 676, "symmetry": "Bg", "relative_intensity": null, "raman_active": true, "kinetic_energy": "N 58%, C 35%", "motion": "bends C₄H₄N₂ groups"}, {"frequency_cm-1": 715, "symmetry": "Ag", "relative_intensity": null, "raman_active": true, "kinetic_energy": "C 86%", "motion": "bends C₄H₄N₂ groups"}, {"frequency_cm-1": 715, "symmetry": "Bg", "relative_intensity": null, "raman_active": true, "kinetic_energy": "C 86%", "motion": "bends C₄H₄N₂ groups"}, {"frequency_cm-1": 766, "symmetry": "Ag", "relative_intensity": null, "raman_active": true, "kinetic_energy": "C 43%, N 40%, H 17%", "motion": "bends C₄H₄N₂ groups"}, {"frequency_cm-1": 768, "symmetry": "Bg", "relative_intensity": null, "raman_active": true, "kinetic_energy": "C 43%, N 40%, H 17%", "motion": "bends C₄H₄N₂ groups"}, {"frequency_cm-1": 831, "symmetry": "Au (∥ b)", "relative_intensity": 3, "raman_active": false, "kinetic_energy": "H 82%", "motion": "bends C₄H₄N₂ groups"}, {"frequency_cm-1": 831, "symmetry": "Bu (⊥ b)", "relative_intensity": 7, "raman_active": false, "kinetic_energy": "H 82%", "motion": "bends C₄H₄N₂ groups"}, {"frequency_cm-1": 920, "symmetry": "Bg", "relative_intensity": null, "raman_active": true, "kinetic_energy": "H 79%, C 21%", "motion": "bends C₄H₄N₂ groups"}, {"frequency_cm-1": 920, "symmetry": "Ag", "relative_intensity": null, "raman_active": true, "kinetic_energy": "H 79%, C 21%", "motion": "bends C₄H₄N₂ groups"}, {"frequency_cm-1": 1004, "symmetry": "Bu (⊥ b)", "relative_intensity": 0, "raman_active": false, "kinetic_energy": "H 65%, C 35%", "motion": "bends C₄H₄N₂ groups"}, {"frequency_cm-1": 1004, "symmetry": "Ag", "relative_intensity": null, "raman_active": true, "kinetic_energy": "H 75%, C 24%", "motion": "bends C₄H₄N₂ groups"}, {"frequency_cm-1": 1005, "symmetry": "Au (∥ b)", "relative_intensity": 0, "raman_active": false, "kinetic_energy": "H 65%, C 35%", "motion": "bends C₄H₄N₂ groups"}, {"frequency_cm-1": 1005, "symmetry": "Bg", "relative_intensity": null, "raman_active": true, "kinetic_energy": "H 75%, C 24%", "motion": "bends C₄H₄N₂ groups"}, {"frequency_cm-1": 1053, "symmetry": "Ag", "relative_intensity": null, "raman_active": true, "kinetic_energy": "C 62%, N 30%", "motion": "stretches C–C"}, {"frequency_cm-1": 1053, "symmetry": "Bg", "relative_intensity": null, "raman_active": true, "kinetic_energy": "C 62%, N 30%", "motion": "stretches C–C"}, {"frequency_cm-1": 1080, "symmetry": "Bu (⊥ b)", "relative_intensity": 64, "raman_active": false, "kinetic_energy": "N 52%, C 36%", "motion": "bends C₄H₄N₂ groups"}, {"frequency_cm-1": 1081, "symmetry": "Au (∥ b)", "relative_intensity": 1, "raman_active": false, "kinetic_energy": "N 51%, C 39%", "motion": "bends C₄H₄N₂ groups"}, {"frequency_cm-1": 1125, "symmetry": "Au (∥ b)", "relative_intensity": 1, "raman_active": false, "kinetic_energy": "H 56%, C 31%"}, {"frequency_cm-1": 1125, "symmetry": "Bu (⊥ b)", "relative_intensity": 0, "raman_active": false, "kinetic_energy": "H 56%, C 31%"}, {"frequency_cm-1": 1141, "symmetry": "Bu (⊥ b)", "relative_intensity": 44, "raman_active": false, "kinetic_energy": "C 51%, H 45%", "motion": "bends C₄H₄N₂ groups"}, {"frequency_cm-1": 1143, "symmetry": "Au (∥ b)", "relative_intensity": 1, "raman_active": false, "kinetic_energy": "C 48%, H 47%", "motion": "bends C₄H₄N₂ groups"}, {"frequency_cm-1": 1244, "symmetry": "Ag", "relative_intensity": null, "raman_active": true, "kinetic_energy": "H 83%, C 16%", "motion": "bends C₄H₄N₂ groups"}, {"frequency_cm-1": 1249, "symmetry": "Bg", "relative_intensity": null, "raman_active": true, "kinetic_energy": "H 83%, C 16%", "motion": "bends C₄H₄N₂ groups"}, {"frequency_cm-1": 1254, "symmetry": "Bu (⊥ b)", "relative_intensity": 2, "raman_active": false, "kinetic_energy": "C 56%, N 42%", "motion": "stretches C–N antisymmetrically"}, {"frequency_cm-1": 1256, "symmetry": "Au (∥ b)", "relative_intensity": 10, "raman_active": false, "kinetic_energy": "C 55%, N 43%", "motion": "stretches C–N antisymmetrically"}, {"frequency_cm-1": 1357, "symmetry": "Bg", "relative_intensity": null, "raman_active": true, "kinetic_energy": "H 81%, N 17%", "motion": "bends C₄H₄N₂ groups"}, {"frequency_cm-1": 1358, "symmetry": "Ag", "relative_intensity": null, "raman_active": true, "kinetic_energy": "H 81%, N 17%", "motion": "bends C₄H₄N₂ groups"}, {"frequency_cm-1": 1439, "symmetry": "Bu (⊥ b)", "relative_intensity": 43, "raman_active": false, "kinetic_energy": "H 45%, C 43%", "motion": "stretches C–C"}, {"frequency_cm-1": 1439, "symmetry": "Au (∥ b)", "relative_intensity": 75, "raman_active": false, "kinetic_energy": "H 45%, C 43%", "motion": "stretches C–C"}, {"frequency_cm-1": 1514, "symmetry": "Bu (⊥ b)", "relative_intensity": 11, "raman_active": false, "kinetic_energy": "H 47%, C 43%"}, {"frequency_cm-1": 1515, "symmetry": "Au (∥ b)", "relative_intensity": 0, "raman_active": false, "kinetic_energy": "H 47%, C 43%"}, {"frequency_cm-1": 1547, "symmetry": "Bg", "relative_intensity": null, "raman_active": true, "kinetic_energy": "C 51%, N 42%", "motion": "stretches C–N antisymmetrically"}, {"frequency_cm-1": 1547, "symmetry": "Ag", "relative_intensity": null, "raman_active": true, "kinetic_energy": "C 51%, N 42%", "motion": "stretches C–N antisymmetrically"}, {"frequency_cm-1": 1648, "symmetry": "Ag", "relative_intensity": null, "raman_active": true, "kinetic_energy": "C 77%"}, {"frequency_cm-1": 1648, "symmetry": "Bg", "relative_intensity": null, "raman_active": true, "kinetic_energy": "C 77%"}, {"frequency_cm-1": 3199, "symmetry": "Ag", "relative_intensity": null, "raman_active": true, "kinetic_energy": "H 92%", "motion": "stretches C–H"}, {"frequency_cm-1": 3199, "symmetry": "Bg", "relative_intensity": null, "raman_active": true, "kinetic_energy": "H 92%", "motion": "stretches C–H"}, {"frequency_cm-1": 3201, "symmetry": "Bu (⊥ b)", "relative_intensity": 16, "raman_active": false, "kinetic_energy": "H 92%", "motion": "stretches C–H"}, {"frequency_cm-1": 3201, "symmetry": "Au (∥ b)", "relative_intensity": 4, "raman_active": false, "kinetic_energy": "H 91%", "motion": "stretches C–H"}, {"frequency_cm-1": 3207, "symmetry": "Au (∥ b)", "relative_intensity": 8, "raman_active": false, "kinetic_energy": "H 91%", "motion": "stretches C–H"}, {"frequency_cm-1": 3207, "symmetry": "Bu (⊥ b)", "relative_intensity": 8, "raman_active": false, "kinetic_energy": "H 91%", "motion": "stretches C–H"}, {"frequency_cm-1": 3210, "symmetry": "Ag", "relative_intensity": null, "raman_active": true, "kinetic_energy": "H 91%", "motion": "stretches C–H"}, {"frequency_cm-1": 3210, "symmetry": "Bg", "relative_intensity": null, "raman_active": true, "kinetic_energy": "H 91%", "motion": "stretches C–H"}]}, "ground_state": {"method": "r²SCAN+rVV10", "program": "dft", "energy_above_hull_meV_per_atom": 199, "magnetic_order": "none"}, "notes_on_the_results": {"notes": ["The second strongest line, at 407 cm⁻¹, is 93% as strong as the strongest, so a small error could make them change places.", "The Born charges, as means over directions and each element's atoms, are 2.81 for Al, 0.06 for C, −0.54 for N, 0.20 for H and −0.92 for Br. A line's dipole needn't follow from the mean Born charges, since their principal values run from −0.39 to 0.33 for C, from −0.97 to −0.17 for N and from −1.35 to −0.65 for Br."]}, "run_times": {"this_property": ["r²SCAN+rVV10 finite-difference Γ-point phonons with their ground state (28 atoms, 42 k-points): 3.4 min on 16 vCPUs (AMD EPYC).", "r²SCAN DFPT permittivity and Born charges with their ground state (28 atoms, 42 k-points, further k-points of its own for the field's response): 18 s on 16 vCPUs (AMD EPYC).", "Together these used 60 vCPU-minutes."]}}